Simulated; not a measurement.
{"film": "amorphous In–Ga–Mg oxide (In:Ga:Mg = 1:1:1)", "defect": "one added H", "series": "Added H atoms in amorphous In–Ga–Mg oxide (In:Ga:Mg = 1:1:1), from site to site", "method": "Plane-wave PAW DFT in our DFT code, at the one k-point (¼, ¼, ¼) and at the film's own fixed lattice. r²SCAN found the structures, with the middle of a smooth cutoff at 330 eV in the searches and then at 540 eV. HSE06, DD-PBE0 and HISS are single points at those structures, at 510 eV. DD-PBE0 has 1/ε∞ = 0.3 of exact exchange, by the film's calculated ε∞, and HISS is a double range-separated hybrid. An even number of electrons was relaxed without spin, and then tested for a lower magnetic state in r²SCAN, but in the hybrids only at saddles with a narrow gap. \"HSE06, relaxed\" is no single point, but has each structure converged again in HSE06. At each charge DFT relaxed starting structures about the site, and for a full shell that stayed there a learned potential proposed more. The lowest form at the site was taken, which needn't be the lowest in the cell. Where hops were searched, it then settled, step by step, into any lower minimum that it reaches with its electrons kept, either over less than 0.2 eV or, if that minimum is no hop away, by a way no higher than its lowest hop. Values are for the settled form unless they say otherwise. H was searched throughout one sphere, of radius 3.5 Å about an O, so its forms lie at different places. At +1 it's a hydroxyl. At −1 it was searched as H⁻ on metal, and separately as a hydroxyl beside two electrons that metals trap within 4.2 Å of the H, and a level takes the lower of those in each method unless it says otherwise. That second search mostly began by drawing two metals together as the O between them made way, or by making room for a lone pair on any Sn, Sb or Ge. It had no learned potential, hops or settling, so how fast its form arises is unknown, and charge 0 wasn't started from it. A hop moves an O or H by over 1.5 Å to another site, or changes what an H is bonded to. It keeps any trapped electrons at every minimum and saddle on its way, and in r²SCAN has a barrier back of at least 0.15 eV. Its barrier is r²SCAN's highest saddle over the start, with no zero-point energy or correction for images. Where it has several, those within 0.1 eV of that one were tested too, and some lower ones, as where its prefactor is large. Its rate adds the waiting time over any of them that lengthens the wait by a quarter or more in some method. An untested one may still be the slowest. A rate is along that one way, and counts no time in any minimum but the start. A hop's end may fall further. A single hop may be undone, so these aren't the activation energies of diffusion. Climbing-image nudged elastic bands (NEBs) ran towards the likeliest neighbouring minima. A saddle was sought at each hump, and any that converged was relaxed down both sides, until saddles, or NEBs with no hump, joined the two ends, or a few rounds had run. The lowest hops found are given, with each sort of end in turn. Rates are from harmonic transition-state theory with quantum modes and no thermal expansion, times Skodje and Truhlar's tunnelling factor for a parabolic barrier. A prefactor is one saddle's rate divided by exp(−barrier/kT), so it includes the zero-point energy, which the barrier leaves out. Every method's rate has r²SCAN's prefactor, in which any other mode within 15 cm⁻¹ of zero counts as 15. The modes are the whole cell's, at the lower cutoff. Structures and charges are r²SCAN's. A metal counts as bonded to O and to H within 2.65 and 2.45 Å for In, 2.35 and 2.2 Å for Ga and 2.65 and 2.45 Å for Mg. A bond to O is broken or made if it passes that by 0.15 Å on both sides. Coordinates are in Å from the O, the vacant site, the H or the middle of two H.", "film's_making": "The film is modelled by 6 cubic and periodic cells of 154 atoms, with no surface and no hydrogen of their own. They're fully oxidised (In at +3, Ga at +3, Mg at +2), so no cation dopes them, and they have no carriers. A learned potential cooled each from a melt, at 30 K/ps from 1,900 to 700 K, at no pressure. Its cations began mixed at random, and cells so small can't show whether they would separate. r²SCAN relaxed the cells to zero pressure, though a cube keeps a shear stress, mostly of 1 to 2 GPa, and aged them: it put a vacancy (neutral, and +2) or a proton at each O, or a hydride beside each metal atom, relaxed, undid that and relaxed again, and kept forms that were over 0.04 eV lower with no O–O or metal–metal bond. A wider search can still find lower ones. A sputtered or ALD film isn't made so, and its structure may differ.", "known_errors": "A random sample of defects was repeated, across some tens of amorphous oxides of In or Sn with various other cations. At the same structures, 55 r²SCAN barriers differed in VASP by 0.04 eV (root mean square; 5% of their mean). Against the RPA at the same structures, 227 barriers differed by 14% of their mean in r²SCAN, 8% in HSE06, 7% in DD-PBE0 and 18% in HISS (root mean squares). On average r²SCAN's were 7% lower, and HISS's 7% higher. The following tests are of the same methods in amorphous In–Ga–Zn oxides, and not in this film. At 34 sites r²SCAN's search was repeated with twice the effort and another seed. Of their 50 lowest barriers, 37 stayed within 0.05 eV. The rest moved by a median of 24%, and three several-fold, mostly as the defect began in another form. At the full cutoff and with opposite finite differences, 12 hops' r²SCAN prefactors moved by 0.08 of a decade (root mean square; 20%), but the harmonic approximation itself wasn't tested. Converged again in cells eight times as large, in r²SCAN at the lower cutoff, 61 barriers moved by 0.10 eV (root mean square; 12% of their mean), and most where the defect rearranges the film widely. Nine more had saddles whose filled level lay over r²SCAN's conduction edge or within 0.3 eV of it, and at least four of those ionised. Even with their electrons kept at the defect, the nine fell by 25% on average (17% in HSE06 at those structures), and two by over 75%. ", "lab_check": "Nothing that this method gives for defects in this film has been checked against measurements. Against six measured amorphous oxides with Sn or Mg, HSE06's gaps were on average 31% too narrow, and HISS's and DD-PBE0's 12 and 15% off (root mean squares). What follows is of the same method in oxides of In, Ga and Zn alone. We found no measurement of single hops in a film, or of H⁻'s, so only H⁺'s long-range diffusion was tested. For H⁺ in crystalline In₂O₃, HSE06's diffusivity at 450 °C was 6 times the measured one, within our bar of 30 times, but its activation energy was 44% (0.21 eV) too high, which misses our bar of 25%. In amorphous InGaZnO₄, HSE06's diffusivity (a geometric mean of eight cells) was off from four measured ones by a factor of 12 (from the logarithms' root mean square), within the bar of 30, being about 12 times too low at 100 °C and 19 times too high at 400. Its activation energy was 54% (0.44 eV) over the slope through those four, which misses the bar of 25%, and the other methods' were 46 to 68% over. The search was widened after the first comparison, in which HSE06 had a factor of 14 and 61%. In crystalline ZnO, where we set no bar as measured slopes disagree, HSE06's diffusivity at 300 °C was about 85 times two measured ones, which traps may lower. Models of films' anneals and transistors' drift that were built on like calculations have missed their tests against measurements.", "cell": {"atoms": "In22 Ga22 Mg22 O88", "side_Å": 12.36, "film's_density_g/cm³": 5.2}, "site": "cell 3, site 107, an O that was chosen at random, apart from its cell's others", "charges": [{"charge": "+1", "start": {"hydrogen_is": "a hydroxyl", "hydrogen": [{"nearest_O_Å": 0.982, "next_O_Å": 1.89, "between_those_O_Å": 2.68, "nearest_O's_metals": "Mg at 2.10 Å (5 O), In at 2.12 Å (6 O), Mg at 2.34 Å (5 O)", "Bader_charge_e": 0.59}]}, "search": "15 relaxations at neighbouring places, 28 NEBs and 32 saddles, after pooling with another search in this cell", "hops": [{"hop": "the proton moves to another O", "saddles_on_the_way": 2, "at_the_highest": "H turns on its O", "H_moves_Å": [3.12], "film's_change": {"furthest_move": "O by 0.34 Å"}, "saddle": {"its_unstable_mode_moves_most": "H", "hydrogen": [{"nearest_O_Å": 0.97, "next_O_Å": 2.19, "between_those_O_Å": 3.04, "nearest_O's_metals": "Mg at 2.11 Å (5 O), In at 2.20 Å (5 O), Mg at 2.30 Å (6 O)", "Bader_charge_e": 0.53}], "imaginary_wavenumber_cm⁻¹": 352}, "end": {"hydrogen_is": "a hydroxyl", "hydrogen": [{"nearest_O_Å": 0.971, "next_O_Å": 1.93, "between_those_O_Å": 2.67, "nearest_O's_metals": "Mg at 2.06 Å (5 O), Mg at 2.12 Å (5 O), In at 2.24 Å (5 O)", "Bader_charge_e": 0.56}]}, "end_over_the_start_eV": {"r²SCAN": 0.52, "HSE06": 0.5, "DD-PBE0": 0.5, "HISS": 0.53, "HSE06, relaxed": 0.49}, "barrier_eV": {"HSE06": 1.03, "DD-PBE0": 1.04, "HISS": 1.07, "HSE06, relaxed": 1.03}, "barrier's_range_across_methods": {"eV": 0.06, "percent_of_their_mean": 6}, "zero-point_change_eV": -0.04, "rates": {"100 °C": {"prefactor_THz": 81.0, "log10_of_the_rate_per_second": {"r²SCAN": 0.3, "HSE06": 0.1, "DD-PBE0": -0.1, "HISS": -0.5, "HSE06, relaxed": 0.0}, "range_in_decades": 0.8}, "250 °C": {"prefactor_THz": 79.0, "log10_of_the_rate_per_second": {"r²SCAN": 4.2, "HSE06": 4.0, "DD-PBE0": 3.9, "HISS": 3.6, "HSE06, relaxed": 4.0}, "range_in_decades": 0.6}, "400 °C": {"prefactor_THz": 80.0, "log10_of_the_rate_per_second": {"r²SCAN": 6.4, "HSE06": 6.2, "DD-PBE0": 6.1, "HISS": 5.9, "HSE06, relaxed": 6.2}, "range_in_decades": 0.5}}}, {"hop": "the proton moves to another O", "saddles_on_the_way": 3, "H_moves_Å": [4.48], "film's_change": {"furthest_move": "O by 0.88 Å", "move_over_0.5_Å": "2 O", "bonds_broken": "1 Mg–O", "bonds_made": "1 Ga–O"}, "saddle": {"its_unstable_mode_moves_most": "H", "hydrogen": [{"nearest_O_Å": 1.132, "next_O_Å": 1.34, "between_those_O_Å": 2.47, "nearest_O's_metals": "Ga at 2.07 Å (5 O), In at 2.12 Å (6 O), Mg at 2.25 Å (5 O)", "Bader_charge_e": 0.57}], "imaginary_wavenumber_cm⁻¹": 395}, "end": {"hydrogen_is": "a hydroxyl", "hydrogen": [{"nearest_O_Å": 0.974, "next_O_Å": 1.99, "between_those_O_Å": 2.91, "nearest_O's_metals": "Ga at 2.07 Å (6 O), In at 2.16 Å (6 O), Mg at 2.18 Å (6 O)", "Bader_charge_e": 0.59}]}, "end_over_the_start_eV": {"r²SCAN": 0.53, "HSE06": 0.58, "DD-PBE0": 0.61, "HISS": 0.7, "HSE06, relaxed": 0.58}, "barrier_eV": {"HSE06": 1.22, "DD-PBE0": 1.24, "HISS": 1.35, "HSE06, relaxed": 1.22}, "barrier's_range_across_methods": {"eV": 0.16, "percent_of_their_mean": 13}, "zero-point_change_eV": -0.09, "other_saddles_that_slow_it": [{"over_r²SCAN's_highest_eV": {"r²SCAN": -0.01, "HSE06": 0.0, "DD-PBE0": -0.01, "HISS": -0.02}, "imaginary_wavenumber_cm⁻¹": 133, "zero-point_change_eV": -0.02, "prefactor_THz": {"100 °C": 13.0, "250 °C": 13.0, "400 °C": 13.0}}], "rates": {"100 °C": {"prefactor_THz": 100.0, "log10_of_the_rate_per_second": {"r²SCAN": -2.9, "HSE06": -3.4, "DD-PBE0": -3.7, "HISS": -4.9, "HSE06, relaxed": -3.4}, "range_in_decades": 2.0, "H's_rate_over_D's": 1.2}, "250 °C": {"prefactor_THz": 51.0, "log10_of_the_rate_per_second": {"r²SCAN": 1.6, "DD-PBE0": 1.1, "HISS": 0.2}, "range_in_decades": 1.5}, "400 °C": {"prefactor_THz": 34.0, "log10_of_the_rate_per_second": {"r²SCAN": 4.1, "HSE06": 3.9, "DD-PBE0": 3.7, "HISS": 3.0, "HSE06, relaxed": 3.8}, "range_in_decades": 1.1}}, "notes": ["Its rates, and H's over D's (in r²SCAN), count the other saddle given too, while the barrier and the prefactor beside them are those of r²SCAN's highest alone. A height over it is from single points at both saddles, as the search left them, with spin tested only at a narrow gap. Relaxed HSE06 takes HSE06's."]}, {"hop": "the proton moves to another O", "saddles_on_the_way": 3, "at_the_highest": "a rearrangement on the way", "H_moves_Å": [4.39], "film's_change": {"furthest_move": "O by 1.02 Å", "move_over_0.5_Å": "2 O and 1 In", "bonds_broken": "2 In–O and 1 Ga–O", "bonds_made": "1 In–O"}, "saddle": {"its_unstable_mode_moves_most": "H", "hydrogen": [{"nearest_O_Å": 0.987, "next_O_Å": 1.84, "between_those_O_Å": 2.74, "nearest_O's_metals": "In at 2.10 Å (6 O), Mg at 2.17 Å (6 O)", "Bader_charge_e": 0.56}], "imaginary_wavenumber_cm⁻¹": 84}, "end": {"hydrogen_is": "a hydroxyl", "hydrogen": [{"nearest_O_Å": 1.039, "next_O_Å": 1.47, "between_those_O_Å": 2.5, "nearest_O's_metals": "Ga at 1.98 Å (5 O), Mg at 2.00 Å (5 O), In at 2.19 Å (6 O)", "Bader_charge_e": 0.63}]}, "end_over_the_start_eV": {"r²SCAN": 0.95, "HSE06": 0.86, "DD-PBE0": 0.84, "HISS": 0.82, "HSE06, relaxed": 0.85}, "barrier_eV": {"DD-PBE0": 1.25, "HISS": 1.31}, "barrier's_range_across_methods": {"eV": 0.1, "percent_of_their_mean": 8}, "zero-point_change_eV": -0.01, "other_saddles_that_slow_it": [{"over_r²SCAN's_highest_eV": {"r²SCAN": -0.02, "HSE06": -0.01, "DD-PBE0": 0.0, "HISS": 0.04}, "imaginary_wavenumber_cm⁻¹": 395, "zero-point_change_eV": -0.09, "prefactor_THz": {"100 °C": 100.0, "250 °C": 51.0, "400 °C": 34.0}}], "rates": {"100 °C": {"prefactor_THz": 5.8, "log10_of_the_rate_per_second": {"r²SCAN": -3.6, "HSE06": -3.9, "DD-PBE0": -4.1, "HISS": -5.0, "HSE06, relaxed": -3.9}, "range_in_decades": 1.5, "H's_rate_over_D's": 1.0}, "250 °C": {"prefactor_THz": 6.1, "log10_of_the_rate_per_second": {"r²SCAN": 1.1, "HSE06": 0.9, "DD-PBE0": 0.7, "HISS": 0.0, "HSE06, relaxed": 0.9}, "range_in_decades": 1.1, "H's_rate_over_D's": 1.1}, "400 °C": {"prefactor_THz": 6.2, "log10_of_the_rate_per_second": {"r²SCAN": 3.7, "HSE06": 3.5, "DD-PBE0": 3.4, "HISS": 2.8, "HSE06, relaxed": 3.5}, "range_in_decades": 0.9, "H's_rate_over_D's": 1.1}}, "notes": ["Its rates, and H's over D's (in r²SCAN), count the other saddle given too, while the barrier and the prefactor beside them are those of r²SCAN's highest alone. A height over it is from single points at both saddles, as the search left them, with spin tested only at a narrow gap. Relaxed HSE06 takes HSE06's."]}, {"hop": "the proton moves to another O", "saddles_on_the_way": 1, "H_moves_Å": [3.29], "film's_change": {"furthest_move": "In by 1.11 Å", "move_over_0.5_Å": "1 In and 1 O", "bonds_broken": "4 In–O", "bonds_made": "1 In–O and 1 Ga–O"}, "saddle": {"its_unstable_mode_moves_most": "H", "hydrogen": [{"nearest_O_Å": 0.985, "next_O_Å": 1.79, "between_those_O_Å": 2.58, "nearest_O's_metals": "Ga at 1.88 Å (5 O), Mg at 2.23 Å (5 O), In at 2.23 Å (5 O)", "Bader_charge_e": 0.58}], "imaginary_wavenumber_cm⁻¹": 399}, "end": {"hydrogen_is": "a hydroxyl", "hydrogen": [{"nearest_O_Å": 1.017, "next_O_Å": 1.56, "between_those_O_Å": 2.48, "nearest_O's_metals": "Ga at 1.86 Å (5 O), Mg at 2.02 Å (5 O), In at 2.33 Å (5 O)", "Bader_charge_e": 0.61}]}, "end_over_the_start_eV": {"r²SCAN": 1.17, "HSE06": 1.12, "DD-PBE0": 1.15, "HISS": 1.21, "HSE06, relaxed": 1.05}, "barrier_eV": {"HISS": 1.59, "HSE06, relaxed": 1.54}, "barrier's_range_across_methods": {"eV": 0.09, "percent_of_their_mean": 5}, "zero-point_change_eV": 0.01, "rates": {"100 °C": {"prefactor_THz": 4.2, "log10_of_the_rate_per_second": {"r²SCAN": -9.4, "HSE06": -8.4, "DD-PBE0": -8.4, "HISS": -8.8, "HSE06, relaxed": -8.2}, "range_in_decades": 1.2, "H's_rate_over_D's": 1.4}, "250 °C": {"prefactor_THz": 4.5, "log10_of_the_rate_per_second": {"r²SCAN": -3.0, "HSE06": -2.3, "DD-PBE0": -2.3, "HISS": -2.6, "HSE06, relaxed": -2.2}, "range_in_decades": 0.8, "H's_rate_over_D's": 1.4}, "400 °C": {"prefactor_THz": 4.6, "log10_of_the_rate_per_second": {"r²SCAN": 0.5, "HSE06": 1.0, "DD-PBE0": 1.0, "HISS": 0.8, "HSE06, relaxed": 1.1}, "range_in_decades": 0.6}}}]}, {"charge": "−1", "start": {"hydrogen_is": "H on metal", "hydrogen": [{"nearest_O_Å": 2.612, "its_metals": "In at 1.91 Å (5 O), In at 2.05 Å (5 O)", "Bader_charge_e": -0.47}]}, "search": "22 relaxations at neighbouring places, 19 NEBs and 25 saddles", "ionising": "It can give electrons to the conduction band, as it becomes a hydroxyl. In r²SCAN the lowest such way found has its top 1.49 eV over the start. That is only an upper bound, and has no rate, since the band lies well over its true edge at this k-point.", "hops": [{"hop": "H moves among the metals", "saddles_on_the_way": 1, "H_moves_Å": [2.54], "film's_change": {"furthest_move": "O by 2.05 Å", "move_over_0.5_Å": "4 O and 1 Ga", "bonds_broken": "2 In–O, 1 Ga–O and 3 Mg–O", "bonds_made": "1 In–O, 1 Ga–O and 1 Mg–O"}, "saddle": {"its_unstable_mode_moves_most": "H", "hydrogen": [{"nearest_O_Å": 2.593, "its_metals": "In at 1.97 Å (5 O)", "Bader_charge_e": -0.5}], "imaginary_wavenumber_cm⁻¹": 173}, "end": {"hydrogen_is": "H on metal", "hydrogen": [{"nearest_O_Å": 2.679, "its_metals": "In at 1.91 Å (4 O), Mg at 2.11 Å (4 O), In at 2.18 Å (5 O)", "Bader_charge_e": -0.55}]}, "end_over_the_start_eV": {"r²SCAN": -0.14, "HSE06": -0.07, "DD-PBE0": -0.05, "HISS": -0.02, "HSE06, relaxed": -0.08}, "barrier_eV": {"HSE06": 0.77, "DD-PBE0": 0.78, "HISS": 0.81, "HSE06, relaxed": 0.76}, "barrier's_range_across_methods": {"eV": 0.06, "percent_of_their_mean": 8}, "zero-point_change_eV": -0.06, "rates": {"100 °C": {"prefactor_THz": 230.0, "log10_of_the_rate_per_second": {"r²SCAN": 4.2, "HSE06": 4.0, "DD-PBE0": 3.8, "HISS": 3.4, "HSE06, relaxed": 4.1}, "range_in_decades": 0.8}, "250 °C": {"prefactor_THz": 180.0, "log10_of_the_rate_per_second": {"r²SCAN": 7.0, "HSE06": 6.9, "DD-PBE0": 6.8, "HISS": 6.4, "HSE06, relaxed": 7.0}, "range_in_decades": 0.6, "H's_rate_over_D's": 1.2}, "400 °C": {"prefactor_THz": 160.0, "log10_of_the_rate_per_second": {"r²SCAN": 8.6, "HSE06": 8.5, "DD-PBE0": 8.4, "HISS": 8.1, "HSE06, relaxed": 8.6}, "range_in_decades": 0.4, "H's_rate_over_D's": 1.2}}}, {"hop": "from H on metal to a hydroxyl", "saddles_on_the_way": 2, "H_moves_Å": [2.59], "film's_change": {"furthest_move": "O by 1.14 Å", "move_over_0.5_Å": "6 O, 1 In and 2 Ga", "bonds_broken": "2 In–O, 2 Ga–O and 2 Mg–O", "bonds_made": "3 In–O, 1 Ga–O and 1 Mg–O"}, "saddle": {"its_unstable_mode_moves_most": "H", "hydrogen": [{"nearest_O_Å": 1.378, "next_O_Å": 2.53, "between_those_O_Å": 2.67, "nearest_O's_metals": "Ga at 1.85 Å (4 O), In at 2.20 Å (5 O), In at 2.23 Å (5 O)", "its_metals": "In at 1.80 Å (5 O)", "Bader_charge_e": 0.04}], "atoms_within_3.5_Å_of_the_moving_H_xyz": "H 0.00 0.00 0.00; O -0.52 0.72 1.06; In 1.40 -0.31 -1.08; Ga -0.52 2.23 0.00; In 1.42 0.37 2.04; O 1.34 2.13 -0.24; In -1.47 -1.14 1.84; O -1.54 -2.20 0.09; O -0.69 -0.68 -2.63; Ga -2.00 -1.42 -1.46; O 2.82 -0.67 0.63; O 0.37 -1.24 2.72; O -0.90 2.50 -1.84; O 1.52 -2.89 -1.26", "imaginary_wavenumber_cm⁻¹": 795}, "end": {"hydrogen_is": "a hydroxyl", "hydrogen": [{"nearest_O_Å": 1.003, "next_O_Å": 2.63, "between_those_O_Å": 2.67, "nearest_O's_metals": "Ga at 1.90 Å (4 O), In at 2.34 Å (5 O), In at 2.35 Å (6 O)", "Bader_charge_e": 0.46}], "trapped_electrons": {"of_the_highest_filled_level": "In with 3 O has 25% (and gains 0.85 e)"}}, "end_over_the_start_eV": {"r²SCAN": 0.91, "HSE06": 0.94, "DD-PBE0": 1.05, "HISS": 1.26, "HSE06, relaxed": 0.91}, "barrier's_range_across_methods": {"eV": 0.32, "percent_of_their_mean": 24}, "zero-point_change_eV": -0.08, "other_saddles_that_slow_it": [{"over_r²SCAN's_highest_eV": {"r²SCAN": -0.42, "HSE06": -0.61, "DD-PBE0": -0.71, "HISS": -0.9}, "imaginary_wavenumber_cm⁻¹": 58, "zero-point_change_eV": 0.04, "prefactor_THz": {"100 °C": 5.1, "250 °C": 7.4, "400 °C": 8.8}}], "rates": {"100 °C": {"prefactor_THz": 6400.0, "log10_of_the_rate_per_second": {"r²SCAN": -0.8, "HSE06": -1.7, "DD-PBE0": -2.9, "HISS": -5.1, "HSE06, relaxed": -1.6}, "range_in_decades": 4.3, "H's_rate_over_D's": 1.7}, "250 °C": {"prefactor_THz": 4100.0, "log10_of_the_rate_per_second": {"r²SCAN": 3.8, "HSE06": 3.1, "DD-PBE0": 2.3, "HISS": 0.7, "HSE06, relaxed": 3.2}, "range_in_decades": 3.1, "H's_rate_over_D's": 1.5}, "400 °C": {"prefactor_THz": 3400.0, "log10_of_the_rate_per_second": {"r²SCAN": 6.2, "HSE06": 5.8, "DD-PBE0": 5.2, "HISS": 3.9, "HSE06, relaxed": 5.9}, "range_in_decades": 2.3}}, "notes": ["At the end, in r²SCAN, the highest filled level lies over the conduction edge or within 0.3 eV of it, so in a larger cell the band may take its electrons.", "Its prefactor is unusually large, as the modes are much softer at the saddle. The harmonic rate may be too high.", "Its rates, and H's over D's (in r²SCAN), count the other saddle given too, while the barrier and the prefactor beside them are those of r²SCAN's highest alone. A height over it is from single points at both saddles, as the search left them, with spin tested only at a narrow gap. Relaxed HSE06 takes HSE06's."]}]}], "note_on_the_runs": "A run of rough relaxations has up to four, with the time of all and the steps of the longest.", "run_times": ["rough r²SCAN relaxations of a search, in our DFT code, 10 runs (155 atoms): 187 to 1,846 s each on 4 vCPUs (AMD EPYC, AMD EPYC 9755, Intel Xeon).", "rough r²SCAN bands, with their saddles and descents, in our DFT code, 47 runs (155 atoms): 364 to 3,686 s each on 4 vCPUs (AMD EPYC, AMD EPYC 9755, Intel Xeon).", "r²SCAN saddle search and single point, in our DFT code, 7 runs (155 atoms): 159 to 318 s each on 8 vCPUs (AMD EPYC, AMD EPYC 9755).", "a rough r²SCAN saddle and its descents, in our DFT code (155 atoms): 268 s on 4 vCPUs (AMD EPYC).", "single points in HSE06, DD-PBE0, HISS, with the search for lower states, in our DFT code, 3 runs (155 atoms): 36 to 39 s each on one H100.", "HSE06 saddle search and single point, in our DFT code, 2 runs (155 atoms): 28 to 30 s each on one H100.", "r²SCAN relaxation and single point, in our DFT code, 6 runs (155 atoms): 128 to 289 s each on 8 vCPUs (AMD EPYC, AMD EPYC 9755).", "HSE06 relaxation and single point, in our DFT code (155 atoms): 24 s on one H100.", "the whole cell's rough r²SCAN force constants, by finite differences, in our DFT code, 6 runs (155 atoms): 2,379 to 9,079 s each on 16 vCPUs (AMD EPYC, Intel Xeon).", "the whole cell's rough r²SCAN force constants, by finite differences, in our DFT code, 4 runs (155 atoms): 149 to 159 s each on one H100.", "single points in HSE06, DD-PBE0, HISS, with the search for lower states, in our DFT code, 9 runs (155 atoms): 528 to 1,198 s each on 16 vCPUs (AMD EPYC, AMD EPYC 9755, Intel Xeon, Intel Xeon 6975P-C, Intel Xeon Platinum 8488C).", "HSE06 saddle search and single point, in our DFT code, 4 runs (155 atoms): 580 to 1,020 s each on 16 vCPUs (AMD EPYC, AMD EPYC 9755, Intel Xeon 6975P-C).", "HSE06 relaxation and single point, in our DFT code, 5 runs (155 atoms): 370 to 584 s each on 16 vCPUs (AMD EPYC, AMD EPYC 9755).", "single points in r²SCAN, HSE06, DD-PBE0, HISS, with the search for lower states, in our DFT code, 5 runs (155 atoms): 40 to 54 s each on one H100."]}